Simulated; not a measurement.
{"material": "amorphous SiO₂/largely crystalline HfO₂ with an oxide layer of 50% Ba and 50% Pa", "family": "dipole layers between amorphous silica and largely crystalline hafnia", "design": {"dopant": "Ba", "codopant": "Pa", "share": 50}, "added_cations_1e14_per_cm2": {"Ba": 3.63, "Pa": 3.63}, "method": "Learned potentials made this structure. NEP89 quenched the two films, and PET-MAD relaxed them, and then, with every mass set to 25 u, melted the middle of the stack at 5000 K, held it at 3200 K for 4.5 ps, cooled it to 1400 K in 9 ps and then to 100 K, and relaxed it. r²SCAN at 500 eV (PAW, Γ point, dipole correction) then relaxed it for up to 12 steps, towards 0.12 eV/Å. Atoms tagged 0 stayed where the potentials put them, and those tagged 2 moved as one body. The undoped stacks' and crystalline oxides' values were calculated beforehand in the DFT code, with the same PAW files. A threshold shift is the vacuum step of a blank, which is the same stack with a layer of HfO₂, less this stack's.", "check_against_measurements": "This method missed its check: for six elements, differences between mean shifts were 0.32 V off, where 0.25 was allowed and predicting no change gives 0.44. That supports a large change's direction, and not its size. The other quantities are unchecked. No measured shift was compared for Ba. No measured shift was compared for Pa.", "limits": "There is no silicon channel, gate metal or fixed charge, and the layer was put at the interface by hand. The potentials have no explicit long-range electrostatics. PET-MAD's energies favour large dipoles more than r²SCAN's do, so it probably exaggerates differences between layers. The slab's free faces can set its gap. The melt's height is fixed by an assumed volume for each oxide, which the added thickness mostly repeats.", "note": "This is one small glass. Its step scatters from glass to glass by 0.6 to 1.2 V, depending on the layer, so only the mean of many is a prediction. A state's shares are as the DFT code divides it among the atoms, and another division would give other shares.", "zero_of_the_shifts": "The blank only adds HfO₂ to HfO₂, which should shift nothing, yet its vacuum step lies 0.26 ± 0.05 V from that of the stack with no layer, for an unknown cause. So the zero of these shifts is unsure by about that much, and those from the blank were mostly more negative than the measured ones.", "threshold_shift_of_all_cells_V": {"mean": -0.665, "standard_error": 0.073, "cells": 128, "mean_from_the_stack_with_no_layer": -0.401}, "r2SCAN": {"vacuum_step_hafnia_less_silica_eV": 0.167, "slab_gap_eV": 2.35, "highest_filled_state_shares": {"O": 0.95, "Si": 0.0, "Hf": 0.05, "Ba": 0.0, "Pa": 0.0}, "lowest_empty_state_shares": {"O": 0.09, "Si": 0.0, "Hf": 0.0, "Ba": 0.0, "Pa": 0.91}, "threshold_shift_V": -0.963, "largest_force_left_eV_per_angstrom": 0.102, "dopants": {"Ba": {"effective_coordination_number": 6.12, "oxygen_bond_angstrom": 2.745, "share_of_its_oxygens_on_Si": 0.3, "share_of_its_oxygens_on_Hf": 0.78}, "Pa": {"effective_coordination_number": 5.13, "oxygen_bond_angstrom": 2.154, "share_of_its_oxygens_on_Si": 0.3, "share_of_its_oxygens_on_Hf": 0.65}}, "Si_O_Si_bridges": 41, "oxygens_on_one_Si": 14, "O_O_bonds": 0}, "structure_from_the_learned_potentials": {"cell_angstrom": [10.5, 10.5, 30.0], "elements": "O Si O O Si O O O Si O O O Si Si O O Si O O Si Si Si O O O O O O O Si Si O O Si O Si Si O Si O O O O O O O Si O O Si O Si O Si O Si O O O Si O O O Si O O Si Si O O O O O O Hf O O Hf O Hf O Hf O O Hf O O O O O O Hf O O Hf Hf O O Hf O Hf O O O O O O Hf Hf Hf O Hf O Hf Hf O Hf O O O O Hf O O O Hf Hf O O Hf O O O Hf O O Hf O O O Hf O O O Ba O O O O O O O O O O Pa O O O O Ba Pa Ba Ba Pa Pa", "tags": "1110100111100111100000000110110111001101000010001111101001101001000010112221222212112121221121211111221121111122211211221122122112221211122212211111111111111111111111", "positions_angstrom": [[0.179, 7.824, 12.562], [9.634, 8.977, 12.245], [5.958, 6.14, 9.35], [5.727, 4.44, 7.511], [2.851, 8.225, 11.014], [9.86, 3.636, 6.112], [4.069, 10.345, 7.85], [7.282, 7.979, 10.56], [2.016, 0.771, 11.021], [6.932, 3.892, 9.956], [2.916, 7.23, 12.304], [3.89, 1.062, 5.508], [5.192, 7.603, 6.296], [5.755, 1.031, 11.341], [0.931, 5.32, 10.565], [3.247, 5.732, 9.32], [1.67, 6.203, 9.452], [2.062, 2.992, 5.86], [9.553, 6.292, 6.27], [6.739, 4.906, 8.669], [4.602, 10.347, 6.305], [10.162, 10.208, 6.738], [0.714, 2.523, 8.048], [4.682, 3.587, 5.424], [3.867, 2.398, 7.766], [5.846, 7.477, 12.792], [2.828, 4.037, 12.796], [0.279, 1.008, 5.94], [8.914, 2.284, 9.339], [8.436, 8.606, 9.572], [3.622, 2.554, 6.147], [1.697, 7.746, 9.992], [4.762, 1.997, 12.191], [6.702, 8.575, 11.99], [6.201, 0.14, 6.472], [4.479, 6.776, 9.139], [9.512, 3.202, 15.609], [0.548, 1.228, 10.475], [4.22, 1.172, 8.792], [3.014, 1.223, 9.86], [7.399, 4.626, 5.536], [4.439, 8.884, 5.598], [8.222, 4.952, 7.983], [5.248, 6.187, 5.501], [5.524, 1.18, 9.722], [1.017, 6.368, 7.977], [5.783, 4.693, 5.919], [9.318, 7.638, 8.605], [2.876, 4.13, 15.984], [3.049, 2.54, 16.053], [2.42, 9.736, 11.414], [3.372, 2.544, 12.997], [8.104, 8.731, 12.835], [8.778, 4.847, 6.436], [5.872, 9.987, 11.816], [7.301, 9.563, 6.975], [8.658, 9.953, 6.196], [4.235, 2.306, 17.162], [6.844, 6.382, 15.842], [10.303, 7.266, 7.361], [7.313, 1.572, 11.37], [10.142, 0.188, 8.292], [4.367, 7.405, 7.666], [8.025, 2.853, 10.549], [7.586, 9.566, 8.578], [0.325, 8.695, 6.707], [10.347, 1.604, 9.059], [0.586, 2.57, 6.432], [8.833, 3.36, 11.825], [6.732, 8.081, 6.573], [9.434, 9.3, 10.64], [4.27, 8.005, 10.216], [8.836, 9.53, 22.562], [5.336, 6.807, 22.761], [1.837, 8.281, 24.147], [7.161, 8.234, 20.799], [3.578, 1.885, 24.571], [0.083, 0.445, 23.041], [5.329, 4.278, 22.565], [0.083, 5.694, 23.048], [10.474, 6.083, 17.788], [5.338, 8.28, 24.152], [3.557, 5.653, 20.804], [0.255, 9.916, 16.905], [7.084, 0.443, 23.048], [0.363, 2.833, 19.23], [7.082, 1.883, 24.576], [3.902, 8.881, 14.708], [0.086, 9.576, 24.514], [1.834, 6.806, 22.759], [7.673, 1.017, 14.316], [5.436, 9.359, 20.391], [1.833, 1.557, 22.755], [10.076, 2.553, 14.242], [8.83, 3.03, 24.152], [1.874, 9.814, 20.44], [3.372, 8.405, 20.109], [8.598, 8.103, 18.758], [8.902, 5.848, 16.481], [3.368, 3.031, 20.249], [1.83, 3.029, 24.148], [7.089, 9.576, 24.524], [2.152, 0.603, 18.9], [9.388, 2.098, 16.773], [3.586, 7.137, 24.571], [5.091, 5.091, 14.448], [3.795, 0.307, 20.912], [4.188, 1.47, 19.056], [0.046, 8.131, 17.84], [1.683, 5.618, 16.637], [0.083, 1.882, 24.572], [3.584, 5.694, 23.046], [8.835, 6.807, 22.76], [3.627, 6.879, 18.808], [0.339, 1.19, 17.932], [8.833, 1.56, 22.759], [8.853, 9.563, 20.356], [6.886, 5.356, 20.843], [3.588, 9.579, 24.522], [0.087, 7.134, 24.575], [0.074, 0.284, 21.011], [7.14, 6.764, 19.392], [5.341, 9.527, 22.566], [5.334, 1.556, 22.762], [5.413, 10.471, 18.752], [8.837, 8.28, 24.149], [7.083, 5.692, 23.049], [3.561, 2.06, 14.55], [5.216, 5.304, 18.692], [3.583, 0.443, 23.045], [7.074, 4.325, 24.526], [1.84, 9.528, 22.561], [5.506, 7.788, 18.898], [5.33, 3.031, 24.15], [7.171, 0.249, 20.924], [0.15, 5.443, 20.895], [5.12, 4.268, 20.464], [8.825, 4.279, 22.568], [7.088, 7.133, 24.576], [1.831, 4.278, 22.565], [8.922, 1.523, 13.058], [0.076, 4.325, 24.522], [3.579, 4.328, 24.523], [7.752, 5.307, 18.025], [7.822, 10.126, 16.497], [1.987, 6.475, 14.763], [2.209, 1.521, 12.433], [2.487, 5.154, 18.457], [0.392, 8.618, 19.785], [0.004, 4.458, 16.015], [5.807, 2.663, 19.569], [4.178, 6.436, 16.613], [1.71, 1.721, 16.402], [9.937, 5.401, 13.526], [9.338, 7.735, 16.136], [4.214, 7.046, 14.359], [8.092, 4.068, 15.467], [2.06, 7.562, 17.578], [10.106, 10.395, 12.897], [9.106, 0.383, 18.841], [8.4, 2.73, 20.188], [5.693, 4.888, 16.567], [7.467, 5.34, 13.045], [1.598, 10.108, 14.691], [1.162, 5.736, 12.753], [1.597, 4.247, 20.242]]}, "structure_after_r2SCAN": {"cell_angstrom": [10.5, 10.5, 30.0], "elements": "O Si O O Si O O O Si O O O Si Si O O Si O O Si Si Si O O O O O O O Si Si O O Si O Si Si O Si O O O O O O O Si O O Si O Si O Si O Si O O O Si O O O Si O O Si Si O O O O O O Hf O O Hf O Hf O Hf O O Hf O O O O O O Hf O O Hf Hf O O Hf O Hf O O O O O O Hf Hf Hf O Hf O Hf Hf O Hf O O O O Hf O O O Hf Hf O O Hf O O O Hf O O Hf O O O Hf O O O Ba O O O O O O O O O O Pa O O O O Ba Pa Ba Ba Pa Pa", "tags": "1110100111100111100000000110110111001101000010001111101001101001000010112221222212112121221121211111221121111122211211221122122112221211122212211111111111111111111111", "positions_angstrom": [[0.202, 7.866, 12.437], [9.713, 9.094, 12.206], [5.964, 6.15, 9.341], [5.727, 4.44, 7.511], [2.876, 8.29, 10.986], [9.86, 3.636, 6.112], [4.069, 10.345, 7.85], [7.36, 8.004, 10.567], [2.047, 0.834, 11.033], [6.973, 3.931, 9.969], [2.918, 7.292, 12.273], [3.89, 1.062, 5.508], [5.192, 7.603, 6.296], [5.833, 1.141, 11.259], [0.933, 5.491, 10.656], [3.235, 5.752, 9.329], [1.673, 6.28, 9.464], [2.062, 2.992, 5.86], [9.553, 6.292, 6.27], [6.739, 4.906, 8.669], [4.602, 10.347, 6.305], [10.162, 10.208, 6.738], [0.714, 2.523, 8.048], [4.682, 3.587, 5.424], [3.867, 2.398, 7.766], [5.905, 7.624, 12.709], [2.923, 4.181, 12.746], [0.279, 1.008, 5.94], [8.93, 2.311, 9.324], [8.484, 8.648, 9.566], [3.622, 2.554, 6.147], [1.754, 7.849, 9.909], [4.843, 2.161, 12.032], [6.776, 8.716, 11.946], [6.201, 0.14, 6.472], [4.479, 6.776, 9.139], [9.903, 3.298, 15.61], [0.58, 1.28, 10.472], [4.22, 1.172, 8.792], [3.036, 1.238, 9.855], [7.399, 4.626, 5.536], [4.439, 8.884, 5.598], [8.222, 4.952, 7.983], [5.248, 6.187, 5.501], [5.579, 1.237, 9.643], [1.017, 6.368, 7.977], [5.783, 4.693, 5.919], [9.318, 7.638, 8.605], [3.473, 4.306, 15.992], [3.558, 2.704, 15.98], [2.446, 9.798, 11.421], [3.507, 2.693, 12.906], [8.17, 8.915, 12.786], [8.778, 4.847, 6.436], [5.922, 10.098, 11.733], [7.301, 9.563, 6.975], [8.658, 9.953, 6.196], [4.756, 2.277, 16.994], [7.543, 6.566, 15.24], [10.303, 7.266, 7.361], [7.387, 1.658, 11.366], [10.142, 0.188, 8.292], [4.367, 7.405, 7.666], [8.098, 2.92, 10.555], [7.586, 9.566, 8.578], [0.325, 8.695, 6.707], [10.347, 1.604, 9.059], [0.586, 2.57, 6.432], [8.942, 3.464, 11.792], [6.732, 8.081, 6.573], [9.483, 9.392, 10.593], [4.297, 8.028, 10.199], [9.576, 9.704, 22.446], [6.077, 6.982, 22.646], [2.578, 8.456, 24.032], [7.897, 8.405, 20.713], [4.319, 2.06, 24.455], [0.824, 0.619, 22.925], [6.07, 4.452, 22.449], [0.824, 5.868, 22.932], [10.864, 6.292, 17.51], [6.079, 8.455, 24.036], [4.275, 5.789, 20.692], [0.906, 10.126, 16.914], [7.825, 0.618, 22.933], [1.017, 3.066, 19.142], [7.823, 2.057, 24.46], [4.02, 8.952, 14.554], [0.827, 9.751, 24.399], [2.575, 6.981, 22.644], [7.877, 1.193, 14.366], [6.163, 9.53, 20.289], [2.574, 1.732, 22.64], [10.342, 2.632, 14.184], [9.571, 3.204, 24.036], [2.593, 9.963, 20.316], [4.022, 8.55, 19.874], [9.276, 8.387, 18.629], [9.513, 6.237, 15.903], [4.104, 3.18, 20.116], [2.571, 3.203, 24.033], [7.83, 9.751, 24.409], [2.832, 0.801, 18.812], [9.9, 2.2, 16.776], [4.326, 7.312, 24.455], [5.48, 5.304, 14.356], [4.528, 0.442, 20.776], [4.883, 1.618, 18.926], [0.677, 8.309, 17.696], [2.091, 5.632, 16.648], [0.823, 2.057, 24.456], [4.325, 5.868, 22.93], [9.576, 6.982, 22.645], [4.303, 7.021, 18.6], [0.974, 1.389, 17.938], [9.574, 1.734, 22.643], [9.582, 9.754, 20.271], [7.629, 5.497, 20.638], [4.329, 9.754, 24.407], [0.828, 7.309, 24.46], [0.812, 0.457, 20.89], [7.888, 6.999, 19.28], [6.082, 9.702, 22.45], [6.075, 1.73, 22.646], [6.142, 10.617, 18.623], [9.578, 8.455, 24.033], [7.824, 5.867, 22.934], [3.853, 2.216, 14.419], [5.786, 5.398, 18.498], [4.324, 0.618, 22.93], [7.814, 4.5, 24.41], [2.581, 9.703, 22.446], [6.209, 7.915, 18.856], [6.071, 3.206, 24.035], [7.861, 0.418, 20.819], [0.897, 5.61, 20.791], [5.836, 4.438, 20.3], [9.565, 4.454, 22.452], [7.828, 7.308, 24.461], [2.571, 4.452, 22.45], [9.078, 1.649, 13.076], [0.816, 4.5, 24.406], [4.32, 4.503, 24.407], [8.213, 5.849, 17.556], [8.248, 10.446, 16.674], [2.208, 6.45, 14.695], [2.319, 1.652, 12.394], [3.026, 5.356, 18.416], [1.093, 8.8, 19.623], [0.472, 4.512, 15.873], [6.517, 2.835, 19.373], [5.04, 6.783, 16.497], [2.161, 1.995, 16.346], [9.982, 5.764, 13.82], [9.977, 8.118, 15.903], [4.434, 7.122, 14.335], [8.437, 4.076, 15.522], [2.645, 7.588, 17.335], [10.238, 10.484, 12.856], [9.732, 0.632, 18.83], [9.074, 2.907, 20.147], [6.495, 5.176, 16.387], [7.624, 5.589, 12.791], [1.863, 10.385, 14.615], [1.244, 5.868, 12.832], [2.332, 4.37, 20.21]]}, "run_times": ["melt and quench of 2 cells with the learned potential PET-MAD, 64 runs (166 atoms): 2,533 to 7,048 s each on 4 vCPUs (AMD EPYC, Intel Xeon).", "r²SCAN relaxation, 128 runs (166 atoms): 292 to 1,799 s each on 16 vCPUs (AMD EPYC, Intel Xeon).", "HSE06 single point, 4 runs (166 atoms): 450 to 884 s each on 16 vCPUs (AMD EPYC, Intel Xeon)."]}